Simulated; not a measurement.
{"formula": "TlGaTe2", "space_group": "I4/mcm", "property": "relaxed structure and ground state", "method": {"name": "r²SCAN", "program": "VASP 6.6.1", "in_general": "The crystal is relaxed with density functional theory in VASP, a plane-wave PAW code, using r²SCAN, a meta-GGA functional, with spin. DFT starts from a learned potential's guess (PET-MAD or PET-OMat) where that lies near the starting structure, and from the starting structure too where the guess goes far. A few collinear magnetic orders are tried wherever a moment survives, and the relaxation keeps the starting symmetry unless such an order lowers it. All this is at 0 K, for perfectly ordered crystals, without zero-point energy, spin–orbit coupling, a Hubbard U or long-range dispersion forces. VASP gives the energies, forces and stresses, and our own optimiser moves the atoms and the cell, with the stress corrected for the finite cutoff.", "caveats": ["Spin–orbit coupling, which is left out, may narrow or close this gap. In our tests on 202 insulators with thallium, pooled over methods from PBE and r²SCAN to hybrids and G₀W₀, it took 0.15 eV off the gap in the median, and up to 1.0."]}, "structure": {"cell": {"a": 8.592, "c": 6.888}, "sites": [["Tl", "4a", 0, 0, 0.25], ["Ga", "4b", 0, 0.5, 0.25], ["Te", "8h", 0.1665, 0.6665, 0]], "relaxed_in": "r²SCAN", "starting_structure": "a measured one from the Crystallography Open Database", "before_relaxation": {"space_group": "I4/mcm", "cell": {"a": 8.429, "c": 6.865}, "sites": [["Tl", "4a", 0, 0, 0.25], ["Ga", "4b", 0, 0.5, 0.25], ["Te", "8h", 0.17, 0.67, 0]]}}, "values": {"volume_Å3_per_atom": 31.78, "density_g_per_cm3": 6.91, "formation_energy_eV_per_atom": -0.457, "cohesive_energy_eV_per_atom": 2.82, "band_gap_eV": 0.88, "least_direct_gap_eV": 0.88, "magnetic_order": "none"}, "measured": ["Measured at an unlisted temperature: a = 8.429 Å and c = 6.865 Å (Müller et al., Zeitschrift für anorganische und allgemeine Chemie 398, 207, 1973; COD 1527851). The relaxed volume is 4.2% larger. In the measured cell, the relaxed fractional coordinates put every atom within 0.05 Å of its measured place."], "notes_on_the_results": {"notes": ["Relaxed TlGaTe₂: space group I4/mcm, 8 atoms in the primitive cell, 31.78 Å³ per atom, 6.91 g/cm³", "Neighbours: Tl has 2 Tl at 3.44 Å and 8 Te at 3.64 Å. Ga has 4 Te at 2.66 Å [GaTe₄ tetrahedron, angles 99 to 115°]. Te has 2 Ga at 2.66 Å (81° apart) and 4 Tl at 3.64 Å. The shortest Ga–Ga distance is 3.44 Å.", "Formation energy: −0.457 eV per atom, from hcp Tl (space group P6_3/mmc), α-Ga (space group Cmce) and trigonal Te (space group P3_121).", "Magnetism: no moments survive from a start with parallel spins.", "Band gap (r²SCAN): 0.88 eV, direct, at a point near k = (1, 0, 0.07). The conduction bands are as low at a point near k = (0.5, 0.5, 0.25), to within 0.01 eV. Spin–orbit coupling, which is left out, may narrow or close this gap. In our tests on 202 insulators with thallium, pooled over methods from PBE and r²SCAN to hybrids and G₀W₀, it took 0.15 eV off the gap in the median, and up to 1.0. Here k is in the reciprocal axes of the conventional cell."]}, "run_times": {"this_calculation": ["VASP, r²SCAN single point (8 atoms, 3×3×3 k-mesh, spin-polarised, light settings): 3.4 min on 4 vCPUs (AMD EPYC).", "The learned potential PET-OMat, finite-difference Hessian to precondition DFT's relaxation, 2 runs (8 atoms): 9 to 10 s each on 4 vCPUs (AMD EPYC).", "VASP, r²SCAN relaxation (8 atoms, 3×3×3 k-mesh, 3 steps): 8.1 min on 4 vCPUs (AMD EPYC).", "VASP, r²SCAN relaxation (8 atoms, 96 k-points, 3 steps): 3.9 min on 16 vCPUs (Intel Xeon).", "VASP, r²SCAN single point with band energies (8 atoms, 96 k-points, bands at 100 k-points): 5.0 min on 16 vCPUs (AMD EPYC).", "Together these used 3.1 vCPU-hours."]}}